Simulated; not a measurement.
{"property": "binding energies and charge levels of a defect pair", "host": "diamond", "formula": "C", "space_group": "Fd-3m", "defect": "As on a site of C next to As on a site of C", "symbol": "As_C–As_C", "method": "The defects' values and the gaps are calculated by DFT, and not measured. The main ones are the hybrid HSE06's, with r²SCAN's beside them where those were obtained. The program is the DFT code, a plane-wave PAW code, at 420 eV, with one mean-value k-point in each supercell. In every functional the cell is held at r²SCAN's lattice, and the host's sites and the distances between them are r²SCAN's. At each charge r²SCAN relaxed many starts in the small cell (sites, bonds made or broken, spins and random moves), and the best of those in the main cell. HSE06 then relaxed the best few at the charges that might be stable, with further starts where a carrier might settle on one atom. In the main cell the lowest states' energies add r²SCAN's change from that k-point to a 2×2×2 mesh. Charged cells have Kumagai and Oba's correction (Phys. Rev. B 89, 195205), by our own code, with the static permittivity. Band edges are the perfect crystal's in the same functional, a hybrid's from a coarse mesh plus r²SCAN's change to a fine one, and they aren't shifted to the measured gap. A state of the pair counts only if its parts' own sites are within 1.33 times the shortest distance between such sites, or a guest that has left its site is itself that near. A charge that had seemed stable with them further apart had a second search, for nearest pairs alone. Some of the pair's states weren't run in the large cell. As a check of the size, r²SCAN's lowest structures were relaxed again in the large cell. There is no spin–orbit coupling, dispersion term or vibrational energy. Each run's spin is collinear and fixed. Open shells with no net spin were tried only on dangling bonds in a covalent crystal, or where some moments had turned over by themselves. Holes on separate anions were mostly tried only with parallel spins, so their net spin is undecided.", "known_error": "Against 60 measured levels of pairs, most of them in Si and none a deep one in an oxide, this method's HSE06 missed by 0.09 eV on average and by at most 0.42, so close levels or spins may be in the wrong order, and 14 of the 60 came out metastable or at or beyond a band's edge. Against 18 measured binding energies HSE06 missed by 0.21 eV on average and by at most 0.74, nearly always binding too strongly. Other functionals' values weren't checked against measurements. Levels in wide-gap oxides and nitrides are probably less sure, since they move with the share of exact exchange. The large cell moved about 95% of r²SCAN's levels and bindings by 0.09 eV or less, though it tends to move a layered host's further. Searching 61 defects again, with three times the random moves, found a lower state in HSE06 for 5 of them, by 0.2 to 0.5 eV, and at 7 of 183 stable charges.", "definitions": "The two parts are nearest neighbours of their kinds of site, and an interstitial lies beside its partner or on an atom beside it. A binding energy is the separate parts' energy less the pair's, so it's positive where they attract. At a fixed charge the parts share it in the cheapest way that their counted states allow, which may leave a hole (h⁺) or an electron (e⁻) to the crystal. At a given Fermi level each has its own stable charge, and electrons come and go at that level. A neutral defect is the lowest of its neutral state and its charged ones with their carriers given to the crystal, at the band's edge or self-trapped. Each charge has the lowest sites, shape and spin that were found for it, so a level may join states on unlike sites. Levels are thermodynamic. Stable charges, structures and unlabelled values are HSE06's. A level at or just beyond an edge is of a localised state, and may lie inside the real gap, above all where HSE06's is too narrow. Another functional's values are for the same charges, from its own valence band, and may lie outside its own gap. They're left out where no such state was obtained in it, or its lowest isn't counted. A state isn't counted if a carrier has over 30% of its weight spread on the far half of the atoms, so shallow, hydrogen-like levels are missing, and such a donor or acceptor shows as charged across the gap. Nor is one in which the host breaks down at an extreme charge, by joining its anions with more holes than the parts bring or by further atoms leaving their sites, though most that have a milder charge's shape do count, as do most pairs with v_O at +2. Such states weren't searched in full. Where a note says that a state is so much lower as another defect, with its parts further apart or in a distorted cell, that is before any charge correction. A state's energy is its cell's less the perfect cell's, with its electrons exchanged at the valence band's top and no reservoir for its atoms. Its nearest atoms are in Å from its middle. An atom's moment is the spin in its share of the cell, which can be a neighbour's dangling bond's. A small v is a vacancy.", "notes_with_values_in_HSE06_unless_they_name_another_method": ["Some of these results are doubtful; see the notes after them."], "band_gap_eV": {"HSE06": 5.3, "r2SCAN": 4.36}, "binding_energies": {"at_fixed_charge": [{"reaction": "As_C(+1) + As_C(+1) → As_C–As_C(+2)", "binding_eV": {"HSE06": -3.2, "r2SCAN": -3.18, "r2SCAN_in_the_large_cell": -3.12}}, {"reaction": "As_C(0) + As_C(+1) → As_C–As_C(+1)", "binding_eV": {"HSE06": -1.6, "r2SCAN": -1.74}}, {"reaction": "As_C(0) + As_C(0) → As_C–As_C(0)", "binding_eV": {"HSE06": -0.37, "r2SCAN": -0.79}}, {"reaction": "As_C(0) + As_C(0) + 2 e⁻ → As_C–As_C(-2)", "binding_eV": {"HSE06": 1.16}}], "by_fermi_level_in_HSE06": [{"fermi_level": "the valence band's top", "reaction": "As_C(+1) + As_C(+1) → As_C–As_C(+2)", "binding_eV": {"HSE06": -3.2}}, {"fermi_level": "mid-gap", "reaction": "As_C(+1) + As_C(+1) → As_C–As_C(+2)", "binding_eV": {"HSE06": -3.2}}, {"fermi_level": "the conduction band's bottom", "reaction": "As_C(0) + As_C(0) + 2 e⁻ → As_C–As_C(-2)", "binding_eV": {"HSE06": 1.16}}], "between_neutral_defects_in_HSE06": {"binding_eV": {"HSE06": -0.37}, "with_their_carriers_in_the_crystal": []}, "further_apart_in_r2SCAN": {"charge": 2, "about": "Some pairings beyond nearest neighbours, on the nearest pair's kinds of site, each relaxed once at its spin, with no search. A negative energy means that it's bound more strongly.", "pairings": [{"sites_apart_Å": 2.52, "energy_above_the_nearest_pair_eV": {"r2SCAN": -2.19}}, {"sites_apart_Å": 2.95, "energy_above_the_nearest_pair_eV": {"r2SCAN": -2.56}}, {"sites_apart_Å": 3.56, "energy_above_the_nearest_pair_eV": {"r2SCAN": -2.47}}]}}, "stable_charges_in_HSE06": [2, 1, 0, -2], "charge_transition_levels": [{"transition": "(+2/+1)", "above_valence_band_eV": {"HSE06": 3.5, "r2SCAN": 2.88}, "below_conduction_band_in_HSE06_eV": 1.8}, {"transition": "(+1/0)", "above_valence_band_eV": {"HSE06": 3.86, "r2SCAN": 3.38}, "below_conduction_band_in_HSE06_eV": 1.45}, {"transition": "(0/-2)", "above_valence_band_eV": {"HSE06": 4.54, "r2SCAN": 3.97}, "below_conduction_band_in_HSE06_eV": 0.77}], "levels_of_metastable_charges_between": [{"transition": "(0/-1)", "above_valence_band_eV": {"HSE06": 5.04, "r2SCAN": 4.43}, "below_conduction_band_in_HSE06_eV": 0.26}, {"transition": "(-1/-2)", "above_valence_band_eV": {"HSE06": 4.03, "r2SCAN": 3.5}, "below_conduction_band_in_HSE06_eV": 1.27}], "parts_alone": {"As_C": {"stable_charges_in_HSE06": [1, 0], "charge_transition_levels": [{"transition": "(+1/0)", "above_valence_band_eV": {"HSE06": 5.09, "r2SCAN": 4.33, "r2SCAN_in_the_large_cell": 4.23}, "below_conduction_band_in_HSE06_eV": 0.21}]}}, "states": [{"method": "HSE06, with r²SCAN's change to the finer mesh in its energy", "charge": 2, "stable_for_fermi_levels_eV": [0.0, 3.5], "net_spin_μB": 0, "structure": "One As lies on a 4-fold site of C, with 3 C at 1.75 Å and 1 As at 2.05 Å. One As lies on a 4-fold site of C, with 3 C at 1.75 Å and 1 As at 2.05 Å. Those two atoms are 2.05 Å apart.", "energy_eV": {"HSE06": -9198.138}, "of_which_Kumagai_Oba_correction_eV": 1.906, "nearest_atoms": ["As 0.59 -0.59 0.59", "As -0.59 0.59 -0.59", "C -1.50 -0.60 -1.50", "C 0.60 1.50 -1.50", "C -0.60 -1.50 1.50", "C 1.50 0.60 1.50", "C -1.50 1.50 0.60", "C 1.50 -1.50 -0.60"]}, {"method": "HSE06, with r²SCAN's change to the finer mesh in its energy", "charge": 1, "stable_for_fermi_levels_eV": [3.5, 3.86], "net_spin_μB": 1, "structure": "One As lies 0.44 Å from a 4-fold site of C, with 6 C at 1.77 to 2.28 Å and 1 As at 2.09 Å. One As lies on a 4-fold site of C, with 3 C at 1.76 Å and 1 As at 2.09 Å. Those two atoms are 2.09 Å apart. Its largest moments, in μB, are 0.26 on As, 0.10 on C and 0.10 on C.", "energy_eV": {"HSE06": -9194.638}, "of_which_Kumagai_Oba_correction_eV": 0.653, "nearest_atoms": ["As 0.60 -0.60 0.60", "As -0.60 0.60 -0.60", "C 0.49 1.58 -1.58", "C -1.58 -0.49 -1.58", "C -1.58 1.58 0.49", "C 1.41 -1.41 -0.75", "C -0.76 -1.41 1.40", "C 1.41 0.76 1.40"]}, {"method": "HSE06, with r²SCAN's change to the finer mesh in its energy", "charge": 0, "stable_for_fermi_levels_eV": [3.86, 4.54], "net_spin_μB": 0, "structure": "One As lies 0.72 Å from a 4-fold site of C, with 6 C at 1.67 to 2.30 Å and 1 As at 2.18 Å. One As lies on a 4-fold site of C, with 4 C at 1.79 to 2.30 Å and 1 As at 2.18 Å. Those two atoms are 2.18 Å apart. Of the host's other atoms, these have drawn apart: C–C from 1.54 to 2.38 Å.", "energy_eV": {"HSE06": -9190.779}, "of_which_Kumagai_Oba_correction_eV": 0, "nearest_atoms": ["As 0.67 -0.67 0.53", "As -0.67 0.67 -0.53", "C 0.89 -0.89 -1.12", "C -1.74 -0.31 -1.57", "C 0.31 1.74 -1.57", "C 1.26 0.79 1.39", "C -0.79 -1.26 1.39", "C -1.74 1.74 0.45", "C 2.04 -2.04 0.63"], "next_state_found": {"method": "HSE06", "higher_by_eV": {"HSE06": 0.66}, "net_spin_μB": 0, "structure": "One As lies on a 4-fold site of C, with 3 C at 1.77 Å and 1 As at 2.12 Å. One As lies 0.55 Å from a 4-fold site of C, with 6 C at 1.80 to 2.20 Å and 1 As at 2.12 Å. Those two atoms are 2.12 Å apart."}}, {"method": "HSE06, with r²SCAN's change to the finer mesh in its energy", "charge": -1, "stable_for_fermi_levels_eV": null, "net_spin_μB": 1, "structure": "One As lies between the sites, with 7 C at 1.76 to 2.24 Å and 1 As at 2.36 Å. One As lies on a 4-fold site of C, with 5 C at 1.82 to 2.01 Å and 1 As at 2.36 Å. A 4-fold site of C is empty, 1.00 Å from the As and 1.39 Å from the As. Those two atoms are 2.36 Å apart. Of the host's other atoms, these have drawn apart: C–C from 1.54 to 2.47 Å and C–C from 1.54 to 2.47 Å. Its largest moments, in μB, are 0.25 on As, 0.10 on C and 0.10 on C.", "energy_eV": {"HSE06": -9185.735}, "of_which_Kumagai_Oba_correction_eV": -0.026}, {"method": "HSE06, with r²SCAN's change to the finer mesh in its energy", "charge": -2, "stable_for_fermi_levels_eV": [4.54, 5.3], "net_spin_μB": 0, "structure": "One As lies between the sites, with 9 C at 1.82 to 2.31 Å and 1 As at 2.38 Å. One As lies on a 4-fold site of C, with 6 C at 1.86 to 1.96 Å and 1 As at 2.38 Å. A 4-fold site of C is empty, 1.04 Å from the As and 1.34 Å from the As. Those two atoms are 2.38 Å apart. Of the host's other atoms, these have drawn apart: C–C from 1.54 to 2.47 Å, C–C from 1.54 to 2.47 Å and C–C from 1.54 to 2.47 Å.", "energy_eV": {"HSE06": -9181.702}, "of_which_Kumagai_Oba_correction_eV": 0.543, "nearest_atoms": ["As 0.66 -0.66 0.66", "As -0.72 0.72 -0.72", "C -1.16 -0.63 0.63", "C 0.63 1.16 0.63", "C 0.64 -0.64 -1.17", "C -1.88 1.88 0.15", "C 0.15 1.88 -1.88", "C -1.88 -0.15 -1.88", "C 2.03 -2.03 0.32", "C 2.03 -0.32 2.03", "C 0.32 -2.03 2.03"]}], "search": {"charges_tried": [-4, -3, -2, -1, 0, 1, 2, 3, 4], "r2SCAN_relaxations_in_the_small_cell": 588, "r2SCAN_relaxations_in_the_main_cell": 34, "HSE06_relaxations": 16}, "host_crystal": {"lattice": "relaxed in r²SCAN", "primitive_cell_Å": ["0.0000 1.7800 -1.7800", "-1.7800 -1.7800 0.0000", "0.0000 1.7800 1.7800"], "atoms_Å": ["C -1.3350 0.4450 -1.3350", "C -0.4450 1.3350 1.3350"], "static_permittivity_in_r2SCAN_xx_yy_zz": [5.8, 5.8, 5.8], "supercells": {"small": {"atoms": 96, "nearest_image_Å": 8.7}, "main": {"atoms": 216, "nearest_image_Å": 10.7, "matrix": [[-3, 0, 3], [-3, 0, -3], [-3, -6, -3]], "k_point": [0.23, -0.23, -0.25]}, "large": {"atoms": 512, "nearest_image_Å": 14.2}}}, "notes_on_the_results": {"notes_with_values_in_HSE06_unless_they_name_another_method": ["As_C–As_C(0) was, in r²SCAN, 1.53 eV lower with its parts further apart, which isn't counted.", "As_C–As_C(0) was, in HSE06, 1.36 eV lower with its parts further apart, which isn't counted.", "As_C–As_C(-2) was, in r²SCAN, 0.92 eV lower with its parts further apart, which isn't counted.", "As_C–As_C(-2) was, in HSE06, 0.70 eV lower with its parts further apart, which isn't counted.", "As_C–As_C(-1) was, in r²SCAN, 2.29 eV lower with its parts further apart, which isn't counted.", "As_C–As_C(-1) was, in HSE06, 2.16 eV lower with its parts further apart, which isn't counted."]}, "run_times": ["search of many r²SCAN relaxations, four at a time, in the small cell, 14 runs (96 atoms): 181 to 1,398 s each on 16 vCPUs (AMD EPYC, Intel Xeon).", "r²SCAN relaxation, in the main cell, 38 runs: 29 to 298 s each on 8 vCPUs (AMD EPYC, Intel Xeon).", "HSE06 band edges, in the primitive cell (2 atoms): 8 s on 32 vCPUs (AMD EPYC).", "r²SCAN band edges, in the primitive cell, 2 runs (2 atoms): 6 to 27 s each on 32 vCPUs (AMD EPYC).", "HSE06 relaxation, in the main cell, 9 runs: 4 to 9 s each on one H100.", "r²SCAN single point, in the main cell on 2×2×2 k-points, 25 runs: 36 to 234 s each on 16 vCPUs (AMD EPYC, Intel Xeon).", "r²SCAN single point, in the main cell, 10 runs: 24 to 114 s each on 8 vCPUs (AMD EPYC, Intel Xeon).", "r²SCAN relaxation, in the large cell: 44 s on 32 vCPUs (AMD EPYC).", "r²SCAN relaxation, in the large cell, 4 runs: 5 to 8 s each on one H100.", "HSE06 relaxation, in the main cell, 8 runs: 123 to 449 s each on 16 vCPUs (Intel Xeon)."]}